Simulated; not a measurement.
{"series": "As in place of the Si on the dangling bonds in a stack of HfO₂ on Si(001)", "what_changes": "the site", "about": "These values are gathered from the members' own records, and the series may have further members that aren't given here. A pair of members is compared in the methods that have both. The methods disagree on it if two put it in opposite orders, each by more than any stated margin, and it's otherwise too close to tell if one is within that margin. Signs are counted likewise. A percentage is null where the mean size is within the margin. Agreement between methods doesn't show that they're right.", "quantities": [{"quantity": "the energy that passivation takes up, in eV, with atoms exchanged with their elements and the Fermi level at mid-gap in Si", "methods_and_checks": ["Plane-wave PAW DFT, with waves that fade out about a cutoff of 510 eV and end at 561, the one k-point (¼, ¼, ¼) and 0.01 eV of Gaussian smearing. The meta-GGA r²SCAN and the screened hybrid HSE06 each relaxed all the atoms, at a fixed lattice. The learned potential PET-MAD proposed the forms. Each defect is in its lowest held charge, and a group such as OH is whole unless a note says otherwise. A layer's band edges are calculated apart, in the same functional on a k-mesh, and lined up by the potential at its inner atoms. They are the bulk material's, and lack a thin layer's confinement, though a monolayer's are those of the lone sheet. A crystal's have r²SCAN's shift from spin–orbit coupling, which nothing else has, and a glass's lie in the tails of its bands. Against 10 measured activation energies of H₂'s reaction with dangling bonds and of the H's loss, with zero-point terms, HSE06 was 0.35 eV off on average (16% of their size). That missed our marks, but beat predicting no change between like cases. The others' mean misses were: HISS 0.36 eV (17%), r²SCAN 0.39 eV (18%). At the Si and Ge of a channel, its barriers counted from H₂ in the gas were on average 0.33 eV too low (21%), and its energies to free an H atom 0.48 eV too high (18%). Some of the measured barriers count from H₂ dissolved in the oxide, which could move that first error by 0.1 eV (6%) either way. Those are all in Si, SiGe, SiC or SiO₂, and no other material's, passivant's or step's energy was checked. r²SCAN's anharmonic X–H stretches were on average 2.6% from 12 measured ones, some of them on free surfaces. That failed our check, as it did no better between like cases than predicting no change. Against 10 measured levels of dangling bonds at Si and SiC under SiO₂, HSE06 was 0.58 eV off on average (28% of the gap). That failed our check, as it did no better between like cases than predicting no change. On Si its +1/0 levels were on average 0.31 eV too low (28%), and its 0/−1 levels 0.13 eV too high (12%). On SiC those of a C adatom over a second-layer C, which may not be the measured centre, were 2.01 eV too high (62%). Against 46 measured levels of main-group defects in bulk crystals, placed in the middle of such stacks' channels, HSE06 gave a value for 43, and was 0.13 eV off on average (7% of the gap). That missed our marks, but beat predicting no change between like cases. Against 24 measured levels of transition metals placed likewise, HSE06 was 0.18 eV off on average (13% of the gap). That passed our check. Against 9 measured levels in insulators, which are less surely assigned, HSE06 gave a value for 7, and was 0.54 eV off on average (8% of the insulator's calculated gap), mostly too low. That missed our marks, but beat predicting no change between like cases. Against 36 measured valence offsets at insulators, HSE06 was 0.73 eV off on average (36% of their size), mostly too low. That missed our marks, but beat predicting no change between like cases. HSE06's isotropic hyperfine couplings were a median of 22% from 9 measured ones. That missed our marks, but beat predicting no change between like cases. For HfO₂ on Si(001), the HSE06 barrier for holes from Si into amorphous HfO₂, as a mean over its interfaces, is 0.20 eV (8%) under the median of 6 laboratories' measurements, which span 0.6 eV. For HfO₂ on Si(001), the HSE06 barrier for electrons from the valence edge of Si into amorphous HfO₂, as a mean over its interfaces, is 0.07 eV (2%) under one laboratory's measurement. "], "members": [{"member": "a dangling bond on Si, backed by three Si, at H111, 0.6 Å into the Si from interface 1, the upper (001) face of Si under HfO₂", "note": "Bare: In r²SCAN charge +1 lies 0.39 eV lower, by its relaxation alone, once the defect has moved to a site nearby, which isn't counted here.", "HSE06": -1.4, "HISS": -1.47, "r²SCAN": -1.36}, {"member": "a dangling bond on Si, backed by two Si and one O, at H113, 0.5 Å into the Si from interface 1, the upper (001) face of Si under HfO₂", "HSE06": -0.15, "HISS": -0.13, "r²SCAN": -0.1}, {"member": "a dangling bond on Si, backed by two Si and one O, at H122, 0.6 Å into the Si from interface 2, the lower (001) face of Si under HfO₂", "HSE06": -0.11, "HISS": -0.11, "r²SCAN": -0.05}], "agreement": {"margin": 0.05, "all methods": {"on_each_member's_sign": {"agree": 2, "disagree": 0, "too_close_to_tell": 1}, "on_each_pair's_order": {"agree": 2, "disagree": 0, "too_close_to_tell": 1}}, "HISS against HSE06": {"on_each_member's_sign": {"agree": 3, "disagree": 0}, "on_each_pair's_order": {"agree": 2, "disagree": 0, "too_close_to_tell": 1}, "mean_difference": -0.0167, "mean_absolute_difference_as_percent_of_the_mean_size": 5.4, "mean_absolute_difference_in_changes_between_members_as_percent_of_their_mean_size": 7.0}, "r²SCAN against HSE06": {"on_each_member's_sign": {"agree": 2, "disagree": 0, "too_close_to_tell": 1}, "on_each_pair's_order": {"agree": 2, "disagree": 0, "too_close_to_tell": 1}, "mean_difference": 0.05, "mean_absolute_difference_as_percent_of_the_mean_size": 9.0, "mean_absolute_difference_in_changes_between_members_as_percent_of_their_mean_size": 1.6}}}]}